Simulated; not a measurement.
{"formula": "Ba5SnCl5", "space_group": "C2/m", "property": "Mössbauer parameters", "of": {"nucleus": "119Sn"}, "method": {"name": "r²SCAN+rVV10", "program": "dft", "known_error": "In our tests its isomer shifts missed 27 measured ones by 0.12 mm/s on average, and its splittings were typically a quarter off, and too large for tin(II)."}, "notes": ["The parameters are for atoms at rest. Velocities are for the γ ray of 23.87 keV. The splitting has the sign of eQVzz, for the excited level's tabulated quadrupole moment Q of −132 mb (Stone, IAEA, INDC(NDS)-0833, 2021).", "The isomer shift is against CaSnO₃ or SnO₂, from the density at the nucleus by a straight line that is fitted to the measured shifts of 27 sites. How well it ranks similar crystals hasn't been tested.", "Spin–orbit coupling is left out, which can move the gradients at and beside Sn. In our tests it moved some heavy elements' by next to nothing, and Bi's in Bi₂Se₃ by over half.", "Where the asymmetry is near 1, the signs and Vzz's axis say little."], "structure": {"cell": {"a": 14.408, "b": 6.519, "c": 9.273, "beta": 108.41}, "sites": [["Ba", "2a", 0, 0, 0], ["Ba", "4i", 0.3318, 0, 0.1706], ["Ba", "4i", 0.3359, 0, 0.6621], ["Sn", "2b", 0, 0.5, 0], ["Cl", "2d", 0, 0.5, 0.5], ["Cl", "4i", 0.1729, 0, 0.8343], ["Cl", "4i", 0.1672, 0, 0.3395]], "relaxed_in": "r²SCAN+rVV10", "starting_structure": "a guess, made by putting other elements into a known structure and scaling its cell"}, "values": {"sites": {"Sn": {"isomer_shift_mm_per_s": 2.02, "quadrupole_splitting_mm_per_s": 0.51, "Vzz_1e21_V_per_m2": 5.34, "asymmetry": 0.98}}}, "ground_state": {"method": "r²SCAN+rVV10", "program": "dft", "energy_above_hull_meV_per_atom": 123, "magnetic_order": "none"}, "notes_on_the_results": {"notes": ["At Sn the asymmetry is so near 1 that the quadrupole splitting and Vzz have no sign.", "By Löwdin's projections, Sn's valence shell holds 1.33 s and 3.29 p electrons, of which the p orbital along the axis of Vzz holds 1.05 electrons, and the two across it 1.12 each on average. These counts move charge from anions to cations, so they compare only between sites with like neighbours, and to about 0.03 electron. In our tests an imbalance of under 0.2 electron followed the gradient poorly. In a few test crystals an s electron was worth about +3.6 mm/s of shift, and a p electron −0.4."]}, "run_times": {"this_property": ["r²SCAN+rVV10 single point with electric field gradients, 2 runs (11 atoms): 26 s (240 k-points) and 41 s (480 k-points) on 16 vCPUs (Intel Xeon).", "r²SCAN+rVV10 single point (11 atoms, 240 k-points): 30 s on 16 vCPUs (Intel Xeon).", "Together these used 26 vCPU-minutes."]}}